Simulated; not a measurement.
{"formula": "ZnSe", "space_group": "F-43m", "property": "the optical frequencies, with the atoms that move in each", "method": {"name": "lattice dynamics at Γ, starting from the crystal as relaxed in r²SCAN+rVV10", "program": "our DFT code", "run_in": "r²SCAN+rVV10", "as_run": ["Our DFT code calculated the vibrations at Γ from displacements in r²SCAN+rVV10, for the relaxed crystal."], "in_general": "The harmonic frequencies at the zone centre of the primitive cell are calculated in the ground state's own method and magnetic order, for a metal or an insulator. They leave out the longitudinal shift, anharmonicity and the rest of the zone, so they can't show that a crystal is stable. Against 15 or more crystals' measurements, r²SCAN's and HSE06's highest frequency was typically 2 or 3% off, more if soft. Our DFT code gives the force constants, or VASP the forces on displaced atoms, from which our own scripts take them. The scripts impose the crystal's symmetry and the acoustic sum rule, and find the modes."}, "notes": ["Our DFT code calculated the vibrations at Γ from displacements in r²SCAN+rVV10, for the relaxed crystal."], "structure": {"cell": {"a": 5.641}, "sites": [["Zn", "4a", 0, 0, 0], ["Se", "4c", 0.25, 0.25, 0.25]], "relaxed_in": "r²SCAN+rVV10", "starting_structure": "a measured one from the Crystallography Open Database"}, "values": {"lowest_optical_vibration_at_Γ_in_cm⁻¹": 209, "highest_vibration_at_Γ_without_the_longitudinal_shift_in_cm⁻¹": 209}, "notes_on_the_results": {"notes": ["Optical vibrations at Γ in cm⁻¹: 209 (×3). Its kinetic energy is 55% Zn and 45% Se. In a polar crystal these are the transverse frequencies.", "Each element's frequency in cm⁻¹, if one of its atoms moved in every primitive cell, all in step, with the other atoms held, as a root mean square over sites and directions: Zn 155 and Se 141. That leaves out the forces between an atom and its own copies, the nearest 4.0 Å away, so an atom that moved alone could be far faster. The root mean square of all the frequencies at Γ, with the three acoustic ones as zero, is 148 cm⁻¹."]}, "run_times": {"this_calculation": ["Our DFT code, r²SCAN+rVV10 finite-difference Γ-point phonons with their ground state (2 atoms, 7×7×7 k-mesh): 14 s on 4 vCPUs (Intel Xeon)."]}}